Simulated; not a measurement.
{"formula": "Ti5CSb3", "space_group": "P6_3/mcm", "property": "relaxed structure and formation energy", "method": {"name": "r²SCAN", "program": "dft", "known_error": "On compounds other than oxides and halides in our tests, it missed measured formation enthalpies by 0.06 eV per atom and volumes by 1.6% on average. Its competing phases and elements may have used any of our builds. Put on one zero, their energies agreed within 0.13 meV per atom in nine of ten, but about one magnetic run in fifty ended in another state."}, "notes": ["A learned potential took the relaxation's first steps, and DFT finished it. No distortion of lower symmetry was looked for, except any that an order of spins or orbitals brings, so the crystal may be unstable against one.", "The values with spin–orbit coupling rest on a further run, with no atom moved. All the others leave it out.", "The hull is built from a list of measured and predicted phases of these elements, in the same method. Most of those were relaxed by a learned potential and then loosely by DFT, which in a few left the potential's cell as it was.", "In our tests the cohesive energies of 22 transition metals missed by 0.4 eV per atom on average, and a compound carries its elements' errors in proportion.", "The states at the Fermi level are averaged over about 0.1 eV.", "A label such as Ti1 counts that element's sites, in the structure's order.", "The formation energy is relative to ω-Ti (lower in r²SCAN than its usual form), graphite and rhombohedral Sb.", "Our list of phases has no other structure of this formula, so none was compared."], "values": {"formation_energy_eV_per_atom": -0.663, "energy_above_hull_meV_per_atom": 22, "cohesive_energy_eV_per_atom": 4.96, "band_gap_eV": 0.0, "states_at_fermi_level_per_eV_per_atom": 0.84, "unenhanced_sommerfeld_coefficient_mJ_per_K2_per_mol_of_atoms": 1.98, "density_g_per_cm3": 6.76, "volume_Å3_per_atom": 16.83, "magnetic_order": "none", "formation_energy_with_spin_orbit_eV_per_atom": -0.661, "band_gap_with_spin_orbit_eV": 0.0, "states_at_fermi_level_with_spin_orbit_per_eV_per_atom": 0.83, "dimensions_of_bonding": 3, "is_polar": false, "nearest_neighbours_Å": {"Ti–C": 2.18, "Ti–Ti": 2.75, "Ti–Sb": 2.78}, "neighbours": {"Ti1": "2 Ti at 2.75 Å and 6 Sb at 2.79 Å", "Ti2": "2 C at 2.18 Å (78° apart), 5 Sb (2 at 2.78, 1 at 3.07 and 2 at 3.15 Å) and 6 Ti (2 at 2.92 and 4 at 3.23 Å)", "C": "6 Ti at 2.18 Å [CTi₆ octahedron, angles 84 to 96°]", "Sb": "9 Ti at 2.78 to 3.15 Å and 2 Sb at 3.16 Å"}, "lowest_mixture_of_other_formulas": [{"formula": "Ti10CSb6", "space_group": "P-31m", "share_of_atoms": 0.54, "formation_energy_eV_per_atom": -0.65, "structure_is_by_analogy": true}, {"formula": "TiSb", "space_group": "P6_3/mmc", "share_of_atoms": 0.286, "formation_energy_eV_per_atom": -0.567, "structure_is_from": "the Materials Project"}, {"formula": "Ti6C5", "space_group": "C2/m", "share_of_atoms": 0.175, "formation_energy_eV_per_atom": -0.984, "structure_is_from": "Alexandria"}], "energy_above_that_mixture_meV_per_atom": 22}, "structure": {"cell": {"a": 7.97, "c": 5.507}, "sites": [["Ti", "4d", "1/3", "2/3", 0], ["Ti", "6g", 0.2116, 0, 0.25], ["C", "2b", 0, 0, 0], ["Sb", "6g", 0.5968, 0, 0.25]], "relaxed_in": "r²SCAN", "before_relaxation": {"source": "a calculated one from the Alexandria database", "space_group": "P6_3/mcm", "cell": {"a": 8.007, "c": 5.524}, "sites": [["Ti", "4d", "1/3", "2/3", 0], ["Ti", "6g", 0.2111, 0, 0.25], ["C", "2b", 0, 0, 0], ["Sb", "6g", 0.5969, 0, 0.25]]}}, "notes_on_the_results": {"notes": ["The relaxed crystal is itself among the listed phases, one built by analogy with a form of Zr₅CSb₃.", "No lower state came from starting with parallel or opposed spins."]}, "run_times": {"relaxation_and_ground_state": ["The learned potential PET-MAD, first guess at the structure, which DFT may not use (18 atoms): 10 s on 4 vCPUs (AMD EPYC).", "r²SCAN single point, 4 runs (18 atoms): from 15 s (175 k-points, light settings) to 28 s (45 k-points, spin-polarised) on 4 vCPUs, summing to 87 s.", "r²SCAN single point, 16 runs: from 10 s (18 atoms, 175 k-points, spin-polarised, light settings) to 58 s (36 atoms, 126 k-points, spin-polarised, light settings) on 16 vCPUs, summing to 5.6 min.", "r²SCAN relaxation (18 atoms, 175 k-points, 6 steps): 14 s on 16 vCPUs (AMD EPYC).", "r²SCAN single point with band energies (18 atoms, 175 k-points, bands at 96 k-points): 10 s on 16 vCPUs (AMD EPYC).", "r²SCAN single point with density of states (18 atoms, 96 k-points, 768-point k-mesh for the density of states): 10 s on 16 vCPUs (AMD EPYC).", "r²SCAN+SOC single point with density of states (18 atoms, 96 k-points, 768-point k-mesh for the density of states): 37 s on 16 vCPUs (AMD EPYC).", "Together these used 1.9 vCPU-hours."]}}